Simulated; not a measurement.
{"formula": "MoMnGaC", "space_group": "P6_3mc", "property": "electric field gradients and quadrupole couplings", "method": {"name": "r²SCAN", "program": "dft", "known_error": "In our tests on 74 crystals, none a known magnet or with a U, 83 quadrupole couplings lay typically 10% from the measured ones, but small ones can be far off, and in four salts with nearly degenerate d orbitals Fe's Mössbauer splittings were mostly 1.6 to 3 times too large."}, "notes": ["The gradients are for atoms at rest. Vzz is the tensor's principal value of largest size. A coupling is the size of eQVzz/h, for the isotope's tabulated quadrupole moment Q (Stone, IAEA, INDC(NDS)-0833, 2021).", "The gradients are those of the magnetic state, whose order, uneven filling of the orbitals or slight distortion can give a site a gradient or an asymmetry that the structure's symmetry forbids. Where it makes a site's atoms differ, the largest is given. An NQR line leaves out the hyperfine field of that order, which would split it.", "The remaining notes are on the crystal's structure and ground state.", "r²SCAN can give a metal moments that are too large, or that the real one lacks, and can choose the wrong order."], "caution": "Some of these results are doubtful; see the notes after them.", "structure": {"cell": {"a": 2.993, "c": 12.676}, "sites": [["Mo", "2b", "1/3", "2/3", 0], ["Mn", "2b", "1/3", "2/3", 0.3254], ["Ga", "2b", "1/3", "2/3", 0.6673], ["C", "2a", 0, 0, 0.4042]], "relaxed_in": "r²SCAN", "starting_structure": "a calculated one from the Open Quantum Materials Database"}, "values": {"sites": {"Mo": {"Vzz_1e21_V_per_m2": 0.72, "asymmetry": 0.0, "isotope": "95Mo", "quadrupole_coupling_size_MHz": 0.382, "highest_NQR_line_MHz": 0.114}, "Mn": {"Vzz_1e21_V_per_m2": -0.48, "asymmetry": 0.0, "isotope": "55Mn", "quadrupole_coupling_size_MHz": 3.85, "highest_NQR_line_MHz": 1.15}, "Ga": {"Vzz_1e21_V_per_m2": -11.3, "asymmetry": 0.0, "Vzz_axis": "along c", "isotope": "69Ga", "quadrupole_coupling_size_MHz": 46.6, "highest_NQR_line_MHz": 23.3}, "C": {"Vzz_1e21_V_per_m2": 0.37, "asymmetry": 0.0}}}, "ground_state": {"method": "r²SCAN", "program": "dft", "energy_above_hull_meV_per_atom": 54, "magnetic_order": "ferromagnetic"}, "notes_on_the_results": {"notes": ["By Löwdin's projections, Ga's p orbital along the axis of Vzz holds 0.97 electrons, and the two across it 0.67 each on average. These counts move charge from anions to cations, so they compare only between sites with like neighbours, and to about 0.03 electron. In our tests such counts followed large changes of a gradient, but not always those of about 10%.", "At Mo, Mn and C, a coarser mesh of k-points may change the gradient by up to a quarter, or by 0.04 × 10²¹ V/m² where it is small."]}, "run_times": {"this_property": ["r²SCAN single point with electric field gradients, 2 runs (8 atoms, spin-polarised): 26 s (2,205 k-points) and 54 s (5,103 k-points) on 16 vCPUs (Intel Xeon).", "r²SCAN single point (8 atoms, 1,156 k-points, spin-polarised): 2.6 min on 4 vCPUs (Intel Xeon).", "Together these used 32 vCPU-minutes."]}}